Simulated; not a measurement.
{"formula": "Ca2Ni16Ga", "space_group": "R3m", "property": "plasma frequency and Fermi velocity", "method": {"name": "r²SCAN", "program": "The DFT code and BoltzTraP2 26.3.1", "known_error": "In our tests on 28 metals, its plasma frequencies missed the measured ones by 13% in the median and were mostly too high, most of all in the magnets Fe and FeSn, at 1.7 and 2.6 times the measured."}, "notes": ["BoltzTraP2 interpolated the bands from 2128 irreducible k-points. The sums over the Fermi surface are at 300 K, without spin–orbit coupling. The plasma frequency is Drude's, unscreened. All electrons are taken to have one mean free path λ, which isn't calculated. Correlations that make electrons heavier are left out.", "These are the figures of the magnetic order that is given, and can change much with that order.", "The remaining notes are on the crystal's structure and ground state.", "r²SCAN can give a metal moments that are too large, or that the real one lacks, and can choose the wrong order."], "structure": {"cell": {"a": 8.269, "c": 12.001}, "sites": [["Ca", "3a", 0, 0, 0], ["Ca", "3a", 0, 0, 0.3089], ["Ni", "3a", 0, 0, 0.5539], ["Ni", "9b", 0.1646, 0.8354, 0.8302], ["Ni", "9b", 0.1663, 0.8337, 0.4848], ["Ni", "9b", 0.1688, 0.8312, 0.1396], ["Ni", "18c", -0.0003, 0.2926, 0.6509], ["Ga", "3a", 0, 0, 0.7487]], "relaxed_in": "r²SCAN", "starting_structure": "a calculated one from the Alexandria database"}, "values": {"plasma_frequency_eV": 3.09, "rms_fermi_velocity_1e5_m_per_s": 2.09, "resistivity_times_mean_free_path_1e-16_ohm_m2": 16.0, "lowest_plasma_frequency_eV": 2.86, "highest_plasma_frequency_eV": 3.2, "resistivity_times_mean_free_path_along_best_axis_1e-16_ohm_m2": 15.0, "resistivity_times_mean_free_path_along_worst_axis_1e-16_ohm_m2": 18.4, "spin_polarisation_of_current_percent": 67}, "ground_state": {"method": "r²SCAN", "program": "dft", "energy_above_hull_meV_per_atom": 29, "magnetic_order": "ferromagnetic"}, "notes_on_the_results": {"notes": ["The plasma frequency is 3.20 eV in the ab plane and 2.86 along c, with a root mean square of 3.09.", "The resistivity times λ is 15.0 × 10⁻¹⁶ Ω m² in the ab plane and 18.4 along c, with a harmonic mean of 16.0.", "The mean plasma frequency is 2.82 eV for the majority spin and 1.27 eV for the minority spin, which add in squares. In these sums the two spins have 0.16 and 0.88 states per eV and atom, with root-mean-square velocities of 4.82 and 0.93 × 10⁵ m/s. With one relaxation time, the current's spin polarisation is 67%, in favour of the majority spin."]}, "run_times": {"this_property": ["r²SCAN single point with band energies, 24 runs (19 atoms, 400 k-points, spin-polarised): from 69 s (bands at 145 k-points) to 6.2 min (bands at 224 k-points) on 16 vCPUs, summing to 79 min.", "BoltzTraP2, band interpolation and Boltzmann transport, 5 runs (19 atoms): from 5 s (24 bands, 50 irreducible k-points) to 41 s (27 bands, 2,128 irreducible k-points) on 4 vCPUs (AMD EPYC), summing to 72 s.", "Together these used 21 vCPU-hours."]}}